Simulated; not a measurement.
{"formula": "Ba2GdUO6", "space_group": "Fm-3m", "property": "effective masses", "method": {"name": "r²SCAN+U without spin–orbit coupling or phonons, as the bare bands' conductivity masses, averaged over each edge's carriers at 300 K", "program": "The DFT code and BoltzTraP2 26.3.1"}, "notes": ["The distance to the next band is the least at one k-point, among the states within 0.1 eV of the edge.", "A density-of-states mass is that of one band with both spins which would hold as many carriers.", "The moments are held in their order, which a real crystal may have lost at 300 K. Another order, even of nearly the same energy, can halve or double a heavy mass.", "Values are capped at 50 mₑ. A heavier mass is only rough, and the interpolation's noise can make it far too light.", "These masses can depend strongly on the U, and with the same U two codes differed by a quarter in one of our tests. Real carriers in such a crystal may hop as small polarons, which are left out.", "In reality an actinide's 5f bands are much changed by spin–orbit coupling and by correlation, which are left out, so the figures for any edge that is made of them are only a rough guide.", "The remaining notes are on the crystal's structure and ground state.", "The ground state's moments on uranium are the spins alone, without the orbital moments that spin–orbit coupling brings. The real moments on uranium, and their order, may be quite different, or they may vanish.", "In our tests on UO₂, CeO₂ and CeF₃, the gap in r²SCAN+U was about 1 to 3 eV too narrow (against the measured gaps in Chen and Kaltsoyannis, J. Phys. Chem. C 126, 11426, 2022; Lukens et al., Chemical Science, 2023; and Itoh et al., Journal of Luminescence, 2009).", "With spin–orbit coupling a gap in r²SCAN+U is usually too narrow, so it needn't be nearer the real one than the gap without.", "r²SCAN+U can choose the wrong magnetic order, or give one to a crystal that really has none."], "caution": "Some of these results are doubtful; see the notes after them.", "values": {"electron_mass_mₑ": 2.5, "electron_density_of_states_mass_mₑ": 5.9, "effective_density_of_conduction_states_at_300_K_per_cm3": 3.6e+20, "conduction_bottom_at": "L", "distance_to_the_next_conduction_band_of_its_spin_eV": 0.0, "distance_to_the_conduction_bottom_of_the_other_spin_eV": 0.17, "hole_mass_mₑ": "over 50", "hole_density_of_states_mass_mₑ": 34, "effective_density_of_valence_states_at_300_K_per_cm3": 5e+21, "valence_top_at": "W", "distance_to_the_next_valence_band_of_its_spin_eV": 1.15, "distance_to_the_valence_top_of_the_other_spin_eV": 1.42}, "structure": {"cell": {"a": 8.81}, "sites": [["Ba", "8c", 0.25, 0.25, 0.25], ["Gd", "4a", 0, 0, 0], ["U", "4b", 0.5, 0.5, 0.5], ["O", "24e", 0.2567, 0, 0]], "relaxed_in": "r²SCAN+U (U = 1 eV on uranium)", "starting_structure": "a calculated one from the Materials Project"}, "ground_state": {"method": "r²SCAN+U", "program": "dft", "energy_above_hull_meV_per_atom": 35, "magnetic_order": "ferromagnetic", "kind_of_order_is_decided_in_this_method": false}, "notes_on_the_results": {"notes": ["Two bands of one spin meet at the conduction bottom, to within 5 meV.", "The valence band comes within 0.02 eV of its top at L too.", "Holes, whose edge lies at W: 1700 mₑ in all directions. Their band comes within 0.02 eV of that edge at L, where the gap counts as direct. Their density-of-states mass, that of one band with both spins which would hold as many carriers as all their valleys do, is 34.1 mₑ. At the edge's own wavevector, the next band of its spin lies 1.19 eV lower. Among the states within 0.1 eV of the edge, that vertical distance falls to about 1.15 eV. The other spin's edge lies about 1.42 eV lower.", "The remaining notes are on the crystal's structure and ground state.", "The crystal lies 35 meV per atom above another structure of this formula, one from OQMD in space group C2/m.", "The magnetic order is undecided, since the lowest states are too close to rank with confidence.", "The gap depends on the order: in r²SCAN+U and on the same k-points, another state, with opposed spins and no net moment, has a gap that is 0.08 eV wider."], "on_the_method": {"known_error": "We have no test on magnets or on bands as narrow as its holes', whose masses depend strongly on the functional and the U, and whose real carriers often hop as small polarons."}}, "run_times": {"this_property": ["r²SCAN+U single point with band energies, 2 runs (10 atoms, 6×6×6 k-mesh, spin-polarised): 39 s (bands at 20 k-points) and 47 s (bands at 28 k-points) on 4 vCPUs (Intel Xeon).", "r²SCAN+U single point with band energies, 3 runs (10 atoms, 6×6×6 k-mesh, spin-polarised): from 20 s (bands at 118 k-points) to 59 s (bands at 320 k-points) on 16 vCPUs (Intel Xeon), summing to 1.9 min.", "BoltzTraP2, band interpolation and Boltzmann transport (10 atoms, 12 bands, 126 irreducible k-points): 5 s on 4 vCPUs (AMD EPYC).", "Together these used 37 vCPU-minutes."]}}